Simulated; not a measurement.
{"formula": "ZrBr", "space_group": "R-3m", "property": "Bader charges", "method": {"name": "r²SCAN+rVV10, with Bader's analysis of the density", "program": "our DFT code", "known_error": "In our tests on over 100 crystals, our DFT code's and VASP's mean charges of an element differed by 0.01 e in the median, and by about 0.3 e at most, in perchlorates, where our DFT code's match a calculation with all the electrons."}, "notes": ["A Bader charge is not an oxidation state: in a salt it's usually smaller, and in an alloy it also counts how the atoms share the space.", "Our own script averages the atoms' charges, and gives any maximum of the density on a bond between two like atoms of a non-metal or metalloid to those atoms.", "Electrons between the atoms, as in an electride, count as an atom's unless the density has a maximum there."], "caution": "The crystal's structure or ground state is in some doubt; see the notes after the results.", "structure": {"cell": {"a": 3.516, "c": 28.12}, "sites": [["Zr", "6c", 0, 0, 0.2082], ["Br", "6c", 0, 0, 0.3915]], "relaxed_in": "r²SCAN+rVV10", "starting_structure": "a measured one from the Crystallography Open Database"}, "values": {"mean_charges_e": {"Zr": 0.68, "Br": -0.68}, "mean_basin_volumes_Å3": {"Zr": 20.8, "Br": 29.4}}, "ground_state": {"method": "r²SCAN+rVV10", "program": "our DFT code", "energy_above_hull_meV_per_atom": 0, "magnetic_order": "none"}, "notes_on_the_results": {"notes": ["The remaining notes are on the crystal's structure and ground state.", "The ground state's bands, in r²SCAN+rVV10, touch or overlap only slightly, and that functional can close a real gap."]}, "run_times": {"this_property": ["Our DFT code, r²SCAN+rVV10 single point with Bader charges (4 atoms, 2,700 k-points): 19 s on 4 vCPUs (AMD EPYC)."]}}